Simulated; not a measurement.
{"material": "amorphous SiO₂/largely crystalline HfO₂ with an oxide layer of 50% Al and 50% Mg", "family": "dipole layers between amorphous silica and largely crystalline hafnia", "design": {"dopant": "Al", "codopant": "Mg", "share": 50}, "added_cations_1e14_per_cm2": {"Al": 3.63, "Mg": 3.63}, "method": "Learned potentials made this structure. NEP89 quenched the two films, and PET-MAD relaxed them, and then, with every mass set to 25 u, melted the middle of the stack at 5000 K, held it at 3200 K for 4.5 ps, cooled it to 1400 K in 9 ps and then to 100 K, and relaxed it. r²SCAN at 500 eV (PAW, Γ point, dipole correction) then relaxed it for up to 12 steps, towards 0.12 eV/Å. Atoms tagged 0 stayed where the potentials put them, and those tagged 2 moved as one body. The undoped stacks' and crystalline oxides' values were calculated beforehand in the DFT code, with the same PAW files. A threshold shift is the vacuum step of a blank, which is the same stack with a layer of HfO₂, less this stack's.", "check_against_measurements": "This method missed its check: for six elements, differences between mean shifts were 0.32 V off, where 0.25 was allowed and predicting no change gives 0.44. That supports a large change's direction, and not its size. The other quantities are unchecked. Measured with Al alone, in other stacks: +40 mV for each 10¹⁴/cm² (Suarez-Segovia et al., IEEE Electron Device Letters), and +0.12 V for 0.56 nm of its oxide (Zheng et al., IEEE Transactions on Electron Devices, 2022).", "limits": "There is no silicon channel, gate metal or fixed charge, and the layer was put at the interface by hand. The potentials have no explicit long-range electrostatics. PET-MAD's energies favour large dipoles more than r²SCAN's do, so it probably exaggerates differences between layers. The slab's free faces can set its gap. The melt's height is fixed by an assumed volume for each oxide, which the added thickness mostly repeats.", "note": "This is one small glass. Its step scatters from glass to glass by 0.6 to 1.2 V, depending on the layer, so only the mean of many is a prediction. A state's shares are as the DFT code divides it among the atoms, and another division would give other shares.", "zero_of_the_shifts": "The blank only adds HfO₂ to HfO₂, which should shift nothing, yet its vacuum step lies 0.26 ± 0.05 V from that of the stack with no layer, for an unknown cause. So the zero of these shifts is unsure by about that much, and those from the blank were mostly more negative than the measured ones.", "threshold_shift_of_all_cells_V": {"mean": -0.264, "standard_error": 0.083, "cells": 128, "mean_from_the_stack_with_no_layer": 0.0}, "r2SCAN": {"vacuum_step_hafnia_less_silica_eV": -2.539, "slab_gap_eV": 3.153, "highest_filled_state_shares": {"O": 0.95, "Si": 0.04, "Hf": 0.0, "Al": 0.01, "Mg": 0.01}, "lowest_empty_state_shares": {"O": 0.4, "Si": 0.0, "Hf": 0.6, "Al": 0.0, "Mg": 0.0}, "threshold_shift_V": 0.54, "largest_force_left_eV_per_angstrom": 0.12, "dopants": {"Al": {"effective_coordination_number": 4.11, "oxygen_bond_angstrom": 1.783, "share_of_its_oxygens_on_Si": 0.62, "share_of_its_oxygens_on_Hf": 0.23}, "Mg": {"effective_coordination_number": 4.43, "oxygen_bond_angstrom": 2.069, "share_of_its_oxygens_on_Si": 0.58, "share_of_its_oxygens_on_Hf": 0.47}}, "Si_O_Si_bridges": 42, "oxygens_on_one_Si": 13, "O_O_bonds": 0}, "HSE06_on_that_structure": {"vacuum_step_hafnia_less_silica_eV": -2.69, "slab_gap_eV": 4.246}, "structure_from_the_learned_potentials": {"cell_angstrom": [10.5, 10.5, 28.0], "elements": "O O O O Si O O Si O O O Si O O Si O O Si O O O O O O O O O O Si O Si O Si O O Si O Si O O O O Si O Si O O Si O O Si Si Si O O Si O O O O O Si Si O Si Si O Si Si Si O O O O O O O O O O O Hf Hf O Hf Hf O O O O O O O O O O O O O Hf O Hf O Hf O O O Hf O O O O Hf O O O O O Hf O Hf O Hf Hf Hf Hf Hf Hf Hf Hf O O O Hf Hf O O Hf O O O Hf O Hf Al O Mg O O Al O Al O Mg O O Al Mg O Mg O O", "tags": "101111010100111100110011010010011000100010010101010101110000000101001001112111112221212111222121222222121211122211112212112111112122122222221112111111111111111111", "positions_angstrom": [[1.318, 1.773, 9.858], [8.316, 8.392, 5.313], [3.997, 6.21, 11.912], [2.141, 0.698, 12.048], [1.454, 2.109, 11.556], [9.52, 4.356, 12.512], [6.318, 6.711, 5.134], [4.059, 3.481, 10.107], [1.421, 1.264, 5.388], [5.864, 0.816, 10.646], [6.534, 1.057, 5.813], [5.37, 5.598, 5.826], [3.863, 9.892, 9.953], [4.238, 4.905, 9.334], [7.158, 8.544, 15.381], [10.274, 2.031, 11.657], [9.181, 1.003, 5.454], [1.27, 0.757, 8.685], [5.738, 1.407, 13.148], [1.608, 3.063, 12.978], [0.269, 9.429, 5.589], [5.67, 9.144, 5.621], [8.544, 8.676, 14.576], [3.249, 7.479, 8.939], [2.613, 5.385, 7.429], [6.566, 6.912, 10.917], [7.86, 4.992, 7.991], [8.038, 2.604, 7.171], [5.504, 6.829, 12.156], [3.978, 0.631, 5.589], [2.709, 4.539, 6.045], [9.027, 6.275, 9.832], [2.654, 8.812, 9.708], [3.137, 3.019, 6.342], [5.168, 0.045, 7.887], [8.206, 8.943, 8.213], [1.408, 9.649, 9.11], [0.126, 0.5, 5.972], [1.202, 4.577, 5.453], [2.591, 0.856, 7.758], [2.685, 3.408, 10.941], [9.595, 8.329, 7.635], [6.825, 8.054, 5.896], [2.062, 8.31, 11.157], [2.78, 1.459, 6.258], [4.315, 2.171, 9.177], [8.992, 4.563, 5.651], [8.15, 7.338, 10.683], [10.44, 6.802, 5.661], [5.163, 3.363, 11.345], [10.389, 5.257, 6.134], [9.007, 9.03, 12.993], [3.793, 6.082, 8.27], [8.008, 10.107, 12.441], [9.361, 3.72, 9.867], [6.157, 2.114, 11.741], [3.939, 5.173, 5.157], [8.042, 10.459, 7.648], [7.034, 8.044, 7.525], [0.086, 0.824, 7.584], [4.993, 6.322, 7.227], [9.786, 8.22, 6.019], [7.77, 4.099, 6.641], [8.107, 8.737, 9.796], [9.235, 4.966, 8.86], [4.775, 0.612, 9.371], [6.305, 4.276, 5.983], [5.329, 0.082, 6.264], [9.191, 3.194, 11.434], [7.97, 1.132, 6.536], [10.423, 5.112, 7.768], [8.831, 7.632, 12.11], [10.284, 7.111, 19.117], [0.677, 4.314, 15.14], [5.777, 7.093, 22.811], [4.224, 7.174, 15.318], [1.792, 0.4, 18.287], [4.755, 3.539, 19.252], [4.616, 0.129, 19.175], [4.839, 8.819, 17.333], [8.539, 1.841, 21.049], [1.819, 8.838, 22.438], [4.406, 0.09, 21.338], [4.624, 1.568, 16.978], [9.653, 3.591, 21.338], [5.914, 5.264, 18.815], [5.817, 5.336, 20.855], [7.181, 3.69, 18.519], [9.9, 0.168, 19.223], [4.592, 7.031, 19.193], [8.218, 7.087, 22.864], [2.967, 0.089, 22.862], [3.29, 5.34, 21.05], [3.653, 10.212, 15.332], [0.526, 7.091, 22.81], [1.662, 3.418, 17.835], [5.777, 3.589, 22.813], [0.569, 8.837, 20.853], [2.967, 3.589, 22.866], [1.818, 5.339, 22.438], [8.218, 0.088, 22.862], [7.071, 8.838, 22.439], [7.386, 9.12, 16.931], [1.819, 1.837, 22.438], [9.942, 3.596, 19.254], [0.567, 5.34, 20.851], [9.828, 8.979, 17.274], [0.658, 8.996, 18.687], [1.979, 5.884, 17.251], [3.29, 1.84, 21.049], [8.541, 8.838, 21.049], [8.538, 5.34, 21.048], [5.681, 5.434, 15.141], [9.4, 5.285, 17.299], [4.821, 5.36, 17.135], [7.165, 6.988, 18.691], [8.218, 3.591, 22.865], [5.817, 1.831, 20.856], [3.691, 7.112, 17.269], [0.567, 1.83, 20.854], [2.312, 4.268, 16.069], [5.974, 9.472, 14.763], [7.07, 1.837, 22.44], [6.169, 8.771, 18.789], [3.518, 10.385, 17.331], [0.418, 5.254, 18.58], [0.597, 1.948, 18.7], [8.359, 3.477, 16.95], [4.404, 3.59, 21.342], [5.836, 1.84, 18.604], [2.967, 7.089, 22.863], [5.818, 8.837, 20.855], [2.668, 8.508, 13.508], [9.656, 0.09, 21.336], [7.07, 5.339, 22.44], [3.29, 8.839, 21.048], [0.527, 3.591, 22.807], [4.405, 7.091, 21.339], [5.777, 0.09, 22.811], [0.526, 0.089, 22.81], [7.253, 1.618, 16.963], [8.583, 0.16, 17.592], [5.18, 8.345, 12.712], [9.655, 7.09, 21.336], [4.225, 8.733, 14.385], [9.778, 1.853, 17.157], [3.206, 4.327, 12.729], [2.314, 8.527, 17.712], [7.185, 0.069, 19.026], [2.53, 7.093, 12.409], [6.102, 5.859, 13.294], [1.65, 9.632, 12.531], [3.855, 4.339, 14.753], [8.634, 7.182, 17.331], [0.056, 9.391, 13.047], [7.111, 4.122, 15.624], [0.532, 4.422, 13.358], [5.293, 0.963, 15.067], [7.66, 2.642, 11.606], [6.167, 10.019, 12.392], [6.983, 6.974, 15.773], [1.652, 5.725, 12.945]]}, "structure_after_r2SCAN": {"cell_angstrom": [10.5, 10.5, 28.0], "elements": "O O O O Si O O Si O O O Si O O Si O O Si O O O O O O O O O O Si O Si O Si O O Si O Si O O O O Si O Si O O Si O O Si Si Si O O Si O O O O O Si Si O Si Si O Si Si Si O O O O O O O O O O O Hf Hf O Hf Hf O O O O O O O O O O O O O Hf O Hf O Hf O O O Hf O O O O Hf O O O O O Hf O Hf O Hf Hf Hf Hf Hf Hf Hf Hf O O O Hf Hf O O Hf O O O Hf O Hf Al O Mg O O Al O Al O Mg O O Al Mg O Mg O O", "tags": "101111010100111100110011010010011000100010010101010101110000000101001001112111112221212111222121222222121211122211112212112111112122122222221112111111111111111111", "positions_angstrom": [[1.315, 1.783, 9.85], [8.316, 8.392, 5.313], [4.057, 6.258, 11.847], [2.244, 0.744, 12.009], [1.52, 2.139, 11.529], [9.612, 4.373, 12.539], [6.318, 6.711, 5.134], [4.085, 3.491, 10.054], [1.421, 1.264, 5.388], [5.949, 0.865, 10.554], [6.534, 1.057, 5.813], [5.37, 5.598, 5.826], [3.896, 9.92, 9.955], [4.265, 4.924, 9.327], [7.322, 8.621, 15.229], [10.342, 2.064, 11.693], [9.181, 1.003, 5.454], [1.27, 0.757, 8.685], [5.834, 1.422, 13.03], [1.721, 3.092, 12.953], [0.269, 9.429, 5.589], [5.67, 9.144, 5.621], [8.727, 8.749, 14.468], [3.272, 7.496, 8.915], [2.613, 5.385, 7.429], [6.588, 6.937, 10.77], [7.86, 4.992, 7.991], [8.038, 2.604, 7.171], [5.559, 6.893, 12.024], [3.978, 0.631, 5.589], [2.709, 4.539, 6.045], [9.063, 6.291, 9.81], [2.696, 8.831, 9.677], [3.137, 3.019, 6.342], [5.168, 0.045, 7.887], [8.206, 8.943, 8.213], [1.427, 9.656, 9.115], [0.126, 0.5, 5.972], [1.202, 4.577, 5.453], [2.591, 0.856, 7.758], [2.713, 3.428, 10.882], [9.595, 8.329, 7.635], [6.825, 8.054, 5.896], [2.139, 8.328, 11.131], [2.78, 1.459, 6.258], [4.331, 2.182, 9.138], [8.992, 4.563, 5.651], [8.177, 7.357, 10.625], [10.44, 6.802, 5.661], [5.203, 3.386, 11.284], [10.389, 5.257, 6.134], [9.123, 9.08, 12.877], [3.793, 6.082, 8.27], [8.155, 10.206, 12.367], [9.417, 3.744, 9.882], [6.231, 2.159, 11.647], [3.939, 5.173, 5.157], [8.042, 10.459, 7.648], [7.034, 8.044, 7.525], [0.086, 0.824, 7.584], [4.993, 6.322, 7.227], [9.786, 8.22, 6.019], [7.77, 4.099, 6.641], [8.128, 8.777, 9.796], [9.235, 4.966, 8.86], [4.798, 0.632, 9.343], [6.305, 4.276, 5.983], [5.329, 0.082, 6.264], [9.267, 3.23, 11.442], [7.97, 1.132, 6.536], [10.423, 5.112, 7.768], [8.834, 7.668, 12.059], [10.56, 7.233, 18.934], [0.837, 4.298, 15.132], [6.107, 7.218, 22.598], [4.409, 7.247, 15.154], [2.031, 0.5, 18.056], [5.073, 3.658, 19.051], [4.911, 0.245, 18.973], [5.098, 8.908, 17.14], [8.87, 1.966, 20.836], [2.15, 8.963, 22.225], [4.736, 0.215, 21.125], [4.87, 1.678, 16.793], [9.984, 3.716, 21.125], [6.227, 5.382, 18.597], [6.148, 5.461, 20.642], [7.484, 3.821, 18.261], [10.165, 0.289, 19.011], [4.897, 7.141, 18.997], [8.549, 7.212, 22.651], [3.297, 0.214, 22.649], [3.621, 5.465, 20.837], [3.846, 10.3, 15.18], [0.856, 7.216, 22.597], [1.986, 3.5, 17.684], [6.107, 3.714, 22.6], [0.9, 8.962, 20.64], [3.298, 3.714, 22.653], [2.149, 5.464, 22.225], [8.549, 0.214, 22.649], [7.402, 8.963, 22.226], [7.609, 9.24, 16.746], [2.15, 1.962, 22.225], [10.232, 3.717, 19.048], [0.898, 5.465, 20.638], [10.077, 9.085, 17.069], [0.909, 9.12, 18.471], [2.227, 5.984, 17.076], [3.62, 1.965, 20.836], [8.872, 8.963, 20.836], [8.869, 5.465, 20.835], [5.887, 5.492, 14.976], [9.641, 5.415, 17.105], [5.063, 5.442, 16.964], [7.455, 7.109, 18.476], [8.548, 3.716, 22.652], [6.148, 1.956, 20.643], [3.944, 7.197, 17.1], [0.897, 1.955, 20.641], [2.552, 4.342, 15.928], [6.144, 9.522, 14.588], [7.4, 1.962, 22.227], [6.452, 8.889, 18.569], [3.777, 10.472, 17.169], [0.67, 5.386, 18.364], [0.859, 2.066, 18.487], [8.661, 3.59, 16.686], [4.735, 3.715, 21.129], [6.13, 1.967, 18.376], [3.298, 7.214, 22.65], [6.148, 8.962, 20.642], [2.78, 8.56, 13.458], [9.986, 0.215, 21.124], [7.401, 5.464, 22.227], [3.62, 8.964, 20.835], [0.857, 3.716, 22.594], [4.736, 7.216, 21.126], [6.108, 0.215, 22.598], [0.857, 0.214, 22.597], [7.52, 1.74, 16.735], [8.848, 0.281, 17.365], [5.267, 8.422, 12.557], [9.986, 7.215, 21.123], [4.379, 8.809, 14.237], [10.054, 1.966, 16.948], [3.315, 4.363, 12.642], [2.591, 8.62, 17.573], [7.476, 0.202, 18.814], [2.603, 7.13, 12.388], [6.24, 5.956, 13.14], [1.776, 9.664, 12.45], [4.076, 4.384, 14.592], [8.896, 7.295, 17.077], [0.177, 9.389, 12.906], [7.361, 4.226, 15.416], [0.645, 4.441, 13.349], [5.496, 1.022, 14.918], [7.724, 2.708, 11.582], [6.318, 10.062, 12.239], [7.146, 7.059, 15.629], [1.746, 5.758, 12.944]]}, "run_times": ["melt and quench of 2 cells with the learned potential PET-MAD, 64 runs (162 atoms): 2,383 to 5,736 s each on 4 vCPUs (AMD EPYC, Intel Xeon).", "r²SCAN relaxation, 128 runs (162 atoms): 90 to 1,083 s each on 16 vCPUs (AMD EPYC, Intel Xeon).", "HSE06 single point, 4 runs (162 atoms): 473 to 665 s each on 16 vCPUs (AMD EPYC, Intel Xeon)."]}